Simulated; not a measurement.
{"series": "Core levels after a step on α-cristobalite SiO₂(101) with 4.9 single silanols per nm²: first BCl₃ binds at O–H and loses Cl as HCl; then H₂O replaces the grafted group's Cl with OH, releasing HCl (twice); and in this step HfL₄ binds at the grafted group's O–H and loses L as HL", "what_changes": "the ligand L", "about": "These values are gathered from the members' own records, and the series may have further members that aren't given here. A pair of members is compared in the methods that have both. The methods disagree on it if two put it in opposite orders, each by more than any stated margin, and it's otherwise too close to tell if one is within that margin. Signs are counted likewise. A percentage is null where the mean size is within the margin. Agreement between methods doesn't show that they're right.", "quantities": [{"quantity": "Hf 4f7/2 binding energy from the clean face's vacuum level, in eV", "methods_and_checks": ["Plane-wave PAW DFT in VASP 6.6.1, as the difference of total energies with and without a core hole, corrected on a surface for the hole's periodic images. Each functional takes the same structure, which r²SCAN+rVV10 in our DFT code relaxed, mostly from a learned potential's proposal. Each element's binding energies are tied to one measured line, so the functionals' agreement on their size shows little, and it's their changes between members that test them. The runs have a frozen core, and on our test molecules r²SCAN's 2p shifts of Al, Si, P and S were on average 6 to 7% larger than all-electron PySCF's, by up to 0.6 eV, and some metals' were off by as large a share or more. A small shift whose initial- and final-state parts nearly cancel can be off by a larger one. A member with unlike atoms of an element gives the sort that its note names. Unless the quantity names an element, that atom can be of another element from one member to the next, as the one that binds comes first. Outside metals each face has its own zero, its vacuum level, so a change of binding energy between faces includes that of their potentials, and spectra wouldn't show it as it stands. Members can differ in their site and coverage, and their own records have the known errors."], "members": [{"member": "Cl", "note": "4f7/2 of Hf in BCl3HHfO2, bonded to 2 O and 3 Cl, and to O of the surface; its sort is unchecked against measurements", "r²SCAN": 22.97, "HSE06": 22.99, "PBEsol": 22.55}, {"member": "NMe₂", "note": "4f7/2 of Hf in C6H19BHfN3O2, bonded to 3 N and O, and to O of the surface; its sort is unchecked against measurements", "r²SCAN": 20.86, "HSE06": 20.87, "PBEsol": 20.54}], "agreement": {"margin": 0.1, "all methods": {"on_each_member's_sign": {"agree": 2, "disagree": 0}, "on_each_pair's_order": {"agree": 1, "disagree": 0}}, "HSE06 against r²SCAN": {"on_each_member's_sign": {"agree": 2, "disagree": 0}, "on_each_pair's_order": {"agree": 1, "disagree": 0}, "mean_difference": 0.015, "mean_absolute_difference_as_percent_of_the_mean_size": 0.1, "mean_absolute_difference_in_changes_between_members_as_percent_of_their_mean_size": 0.5}, "PBEsol against r²SCAN": {"on_each_member's_sign": {"agree": 2, "disagree": 0}, "on_each_pair's_order": {"agree": 1, "disagree": 0}, "mean_difference": -0.37, "mean_absolute_difference_as_percent_of_the_mean_size": 1.7, "mean_absolute_difference_in_changes_between_members_as_percent_of_their_mean_size": 4.7}}}, {"quantity": "B 1s binding energy from the clean face's vacuum level, in eV", "methods_and_checks": ["Plane-wave PAW DFT in VASP 6.6.1, as the difference of total energies with and without a core hole, corrected on a surface for the hole's periodic images. Each functional takes the same structure, which r²SCAN+rVV10 in our DFT code relaxed, mostly from a learned potential's proposal. Each element's binding energies are tied to one measured line, so the functionals' agreement on their size shows little, and it's their changes between members that test them. The runs have a frozen core, and on our test molecules r²SCAN's 2p shifts of Al, Si, P and S were on average 6 to 7% larger than all-electron PySCF's, by up to 0.6 eV, and some metals' were off by as large a share or more. A small shift whose initial- and final-state parts nearly cancel can be off by a larger one. A member with unlike atoms of an element gives the sort that its note names. Unless the quantity names an element, that atom can be of another element from one member to the next, as the one that binds comes first. Outside metals each face has its own zero, its vacuum level, so a change of binding energy between faces includes that of their potentials, and spectra wouldn't show it as it stands. Members can differ in their site and coverage, and their own records have the known errors."], "members": [{"member": "Cl", "note": "1s of B in BCl3HHfO2, bonded to 2 O, and to O of the surface; its sort is unchecked against measurements", "r²SCAN": 198.86, "HSE06": 198.78, "PBEsol": 198.76}, {"member": "NMe₂", "note": "1s of B in C6H19BHfN3O2, bonded to 2 O, and to O of the surface; its own record has a doubt; its sort is unchecked against measurements. Its energy was slow to settle, probably as electrons drifted into a level that the hole pulls down, so every functional's value may include some or all of that transfer.", "r²SCAN": 198.29, "HSE06": 198.26, "PBEsol": 198.22}], "agreement": {"margin": 0.1, "all methods": {"on_each_member's_sign": {"agree": 2, "disagree": 0}, "on_each_pair's_order": {"agree": 1, "disagree": 0}}, "HSE06 against r²SCAN": {"on_each_member's_sign": {"agree": 2, "disagree": 0}, "on_each_pair's_order": {"agree": 1, "disagree": 0}, "mean_difference": -0.055, "mean_absolute_difference_as_percent_of_the_mean_size": 0.0, "mean_absolute_difference_in_changes_between_members_as_percent_of_their_mean_size": 8.8}, "PBEsol against r²SCAN": {"on_each_member's_sign": {"agree": 2, "disagree": 0}, "on_each_pair's_order": {"agree": 1, "disagree": 0}, "mean_difference": -0.085, "mean_absolute_difference_as_percent_of_the_mean_size": 0.0, "mean_absolute_difference_in_changes_between_members_as_percent_of_their_mean_size": 5.3}}}, {"quantity": "O 1s binding energy from the clean face's vacuum level, in eV", "methods_and_checks": ["Plane-wave PAW DFT in VASP 6.6.1, as the difference of total energies with and without a core hole, corrected on a surface for the hole's periodic images. Each functional takes the same structure, which r²SCAN+rVV10 in our DFT code relaxed, mostly from a learned potential's proposal. Each element's binding energies are tied to one measured line, so the functionals' agreement on their size shows little, and it's their changes between members that test them. The runs have a frozen core, and on our test molecules r²SCAN's 2p shifts of Al, Si, P and S were on average 6 to 7% larger than all-electron PySCF's, by up to 0.6 eV, and some metals' were off by as large a share or more. A small shift whose initial- and final-state parts nearly cancel can be off by a larger one. A member with unlike atoms of an element gives the sort that its note names. Unless the quantity names an element, that atom can be of another element from one member to the next, as the one that binds comes first. Outside metals each face has its own zero, its vacuum level, so a change of binding energy between faces includes that of their potentials, and spectra wouldn't show it as it stands. Members can differ in their site and coverage, and their own records have the known errors."], "members": [{"member": "Cl", "note": "1s of O in BCl3HHfO2, bonded to B and Hf; its sort is unchecked against measurements", "r²SCAN": 537.19, "HSE06": 537.2, "PBEsol": 537.25}, {"member": "NMe₂", "note": "1s of O in C6H19BHfN3O2, bonded to B and Hf; its sort is unchecked against measurements", "r²SCAN": 536.83, "HSE06": 536.83, "PBEsol": 536.88}], "agreement": {"margin": 0.1, "all methods": {"on_each_member's_sign": {"agree": 2, "disagree": 0}, "on_each_pair's_order": {"agree": 1, "disagree": 0}}, "HSE06 against r²SCAN": {"on_each_member's_sign": {"agree": 2, "disagree": 0}, "on_each_pair's_order": {"agree": 1, "disagree": 0}, "mean_difference": 0.005, "mean_absolute_difference_as_percent_of_the_mean_size": 0.0, "mean_absolute_difference_in_changes_between_members_as_percent_of_their_mean_size": 2.8}, "PBEsol against r²SCAN": {"on_each_member's_sign": {"agree": 2, "disagree": 0}, "on_each_pair's_order": {"agree": 1, "disagree": 0}, "mean_difference": 0.055, "mean_absolute_difference_as_percent_of_the_mean_size": 0.0, "mean_absolute_difference_in_changes_between_members_as_percent_of_their_mean_size": 2.8}}}, {"quantity": "shift from the substrate's own line, of a surface atom that the species has changed, in eV", "methods_and_checks": ["Plane-wave PAW DFT in VASP 6.6.1, as the difference of total energies with and without a core hole, corrected on a surface for the hole's periodic images. Each functional takes the same structure, which r²SCAN+rVV10 in our DFT code relaxed, mostly from a learned potential's proposal. Each element's binding energies are tied to one measured line, so the functionals' agreement on their size shows little, and it's their changes between members that test them. The runs have a frozen core, and on our test molecules r²SCAN's 2p shifts of Al, Si, P and S were on average 6 to 7% larger than all-electron PySCF's, by up to 0.6 eV, and some metals' were off by as large a share or more. A small shift whose initial- and final-state parts nearly cancel can be off by a larger one. A member with unlike atoms of an element gives the sort that its note names. Unless the quantity names an element, that atom can be of another element from one member to the next, as the one that binds comes first. Outside metals each face has its own zero, its vacuum level, so a change of binding energy between faces includes that of their potentials, and spectra wouldn't show it as it stands. Members can differ in their site and coverage, and their own records have the known errors."], "members": [{"member": "Cl", "note": "1s of surface O bonded to Si, and to B of the species; its sort is unchecked against measurements", "r²SCAN": 0.47, "HSE06": 0.47, "PBEsol": 0.46}, {"member": "NMe₂", "note": "1s of surface O bonded to Si, and to B of the species; its sort is unchecked against measurements", "r²SCAN": -0.06, "HSE06": -0.04, "PBEsol": -0.04}], "agreement": {"margin": 0.1, "all methods": {"on_each_member's_sign": {"agree": 1, "disagree": 0, "too_close_to_tell": 1}, "on_each_pair's_order": {"agree": 1, "disagree": 0}}, "HSE06 against r²SCAN": {"on_each_member's_sign": {"agree": 1, "disagree": 0, "too_close_to_tell": 1}, "on_each_pair's_order": {"agree": 1, "disagree": 0}, "mean_difference": 0.01, "mean_absolute_difference_as_percent_of_the_mean_size": 3.8, "mean_absolute_difference_in_changes_between_members_as_percent_of_their_mean_size": 3.8}, "PBEsol against r²SCAN": {"on_each_member's_sign": {"agree": 1, "disagree": 0, "too_close_to_tell": 1}, "on_each_pair's_order": {"agree": 1, "disagree": 0}, "mean_difference": 0.005, "mean_absolute_difference_as_percent_of_the_mean_size": 5.7, "mean_absolute_difference_in_changes_between_members_as_percent_of_their_mean_size": 5.7}}}]}